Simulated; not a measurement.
{"formula": "Cs6K3GaSb4", "space_group": "P6_3/mmc", "property": "Mössbauer parameters", "of": {"nucleus": "121Sb"}, "method": {"name": "r²SCAN+rVV10", "program": "dft", "known_error": "In our tests its isomer shifts missed 16 measured ones by 0.5 mm/s on average, and its quadrupole couplings missed 83 measured ones of various elements, three of them Sb's, by 10% in the median."}, "notes": ["The parameters are for atoms at rest. Velocities are for the γ ray of 37.13 keV. The coupling is eQVzz, for the ground level's tabulated quadrupole moment Q of −543 mb (Stone, IAEA, INDC(NDS)-0833, 2021). A site's number counts its element's sites in the structure's order.", "The isomer shift is against InSb, from the density at the nucleus by a straight line that is fitted to the measured shifts of 16 sites. In our tests that line put InSb itself at +0.47 mm/s, and not at zero. How well it ranks similar crystals hasn't been tested.", "Spin–orbit coupling is left out, which can move the gradients at and beside Sb. In our tests it moved some heavy elements' by next to nothing, and Bi's in Bi₂Se₃ by over half.", "Where the asymmetry is near 1, the signs and Vzz's axis say little.", "The remaining notes are on the crystal's structure and ground state.", "Without spin–orbit coupling, a narrow gap in r²SCAN+rVV10 of a compound of Sb, Te, Hg or Tl can be too wide as well as too narrow."], "values": {"sites": {"Sb1": {"isomer_shift_mm_per_s": 1.14, "quadrupole_coupling_mm_per_s": 0.31, "Vzz_1e21_V_per_m2": -0.71, "asymmetry": 0, "Vzz_axis": "along c"}, "Sb2": {"isomer_shift_mm_per_s": 0.69, "quadrupole_coupling_mm_per_s": -9.65, "Vzz_1e21_V_per_m2": 22.0, "asymmetry": 0.81, "Vzz_axis": "at right angles to c (towards a neighbouring Ga)"}}, "mean_isomer_shift_mm_per_s": 0.8}, "structure": {"cell": {"a": 10.93, "c": 11.45}, "sites": [["Cs", "12k", 0.2098, 0.4196, 0.5406], ["K", "6h", 0.1191, 0.2382, 0.25], ["Ga", "2c", "1/3", "2/3", 0.25], ["Sb", "2a", 0, 0, 0], ["Sb", "6h", 0.4731, 0.9462, 0.25]], "relaxed_in": "r²SCAN+rVV10", "starting_structure": "a measured one from the Crystallography Open Database"}, "ground_state": {"method": "r²SCAN+rVV10", "program": "dft", "energy_above_hull_meV_per_atom": 0, "magnetic_order": "none"}, "notes_on_the_results": {"notes": ["By Löwdin's projections, Sb1's valence shell holds 1.66 s and 4.32 p electrons, of which the p orbital along the axis of Vzz holds 1.53 electrons, and the two across it 1.39 each on average; Sb2's valence shell holds 1.59 s and 3.94 p electrons, of which the p orbital along the axis of Vzz holds 1.10 electrons, and the two across it 1.42 each on average. These counts move charge from anions to cations, so they compare only between sites with like neighbours, and to about 0.03 electron. In our tests such counts followed large changes of a gradient, but not always those of about 10%. In a few test crystals an s electron was worth about −19 mm/s of shift, and a p electron +1."]}, "run_times": {"this_property": ["r²SCAN+rVV10 single point with electric field gradients (28 atoms, 4×4×4 k-mesh): 28 s on 16 vCPUs (AMD EPYC).", "r²SCAN+rVV10 single point (28 atoms, 4×4×4 k-mesh): 51 s on 16 vCPUs (AMD EPYC).", "Together these used 21 vCPU-minutes."]}}